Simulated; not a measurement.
{"formula": "CaGa2Sb2O7", "space_group": "R32", "property": "electronic permittivity and Born charges", "method": {"name": "HSE06 perturbation theory, with the ions held, on the structure from r²SCAN", "program": "dft", "known_error": "In our tests of HSE06 on 19 crystals without moments, the electronic permittivity was typically 2% from the measured one, and at worst 35% too low."}, "notes": ["The indices and the reflectance, at normal incidence, hold well below the gap and above the vibrations, and the polarisability is by Clausius and Mossotti's relation. A single permittivity is a mean over directions, and the single index and the reflectance follow from the mean electronic permittivity. The principal indices are listed lowest first, and the birefringence is their spread.", "Tensors have x along a and y in the plane of a and b, and a Born tensor is that of the atom at its site's listed position, with a row for each direction of the field. An element's sites are numbered in the structure's order.", "The structure's stability wasn't tested in HSE06.", "The values leave out spin–orbit coupling.", "The remaining notes are on the crystal's structure and ground state.", "The gap in r²SCAN is typically 20 to 30% too narrow, by our tests."], "structure": {"cell": {"a": 5.334, "c": 23.166}, "sites": [["Ca", "3a", 0, 0, 0], ["Ga", "6c", 0, 0, 0.4221], ["Sb", "6c", 0, 0, 0.2237], ["O", "3b", 0, 0, 0.5], ["O", "18f", 0.0115, 0.6446, 0.9361]], "relaxed_in": "r²SCAN", "starting_structure": "a calculated one, made by putting other elements into a structure from the Materials Project or the Crystallography Open Database and relaxing it with the learned potential PET-OMat"}, "values": {"electronic_permittivity": 3.42, "refractive_index": 1.85, "principal_refractive_indices": [1.746, 1.9, 1.9], "birefringence": 0.154, "reflectance_below_the_gap": 0.089, "electronic_polarisability_Å3_per_formula_unit": 20.3, "electronic_permittivity_tensor": [[3.61, 0, 0], [0, 3.61, 0], [0, 0, 3.05]], "born_charges_e": [{"site": "Ca", "mean": 2.68, "tensor": [[2.44, 0, 0], [0, 2.44, 0], [0, 0, 3.16]]}, {"site": "Ga", "mean": 2.77, "tensor": [[2.98, -0.4, 0], [0.4, 2.98, 0], [0, 0, 2.35]]}, {"site": "Sb", "mean": 2.74, "tensor": [[3.07, -0.21, 0], [0.21, 3.07, 0], [0, 0, 2.09]]}, {"site": "O1", "mean": -2.1, "tensor": [[-1.88, 0, 0], [0, -1.88, 0], [0, 0, -2.54]]}, {"site": "O2", "mean": -1.93, "tensor": [[-2.64, -0.43, 0.82], [-0.37, -1.58, -0.09], [0.34, -0.3, -1.58]]}]}, "ground_state": {"method": "r²SCAN", "program": "dft", "energy_above_hull_meV_per_atom": 56, "magnetic_order": "none"}, "run_times": {"this_property": ["HSE06 single point (12 atoms, 16 k-points): 6 s on 16 vCPUs (Intel Xeon).", "HSE06 DFPT permittivity and Born charges with their ground state (12 atoms, 16 k-points, further k-points of its own for the field's response): 43 s on 16 vCPUs (Intel Xeon).", "Together these used 13 vCPU-minutes."]}}